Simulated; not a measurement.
{"formula": "Cs2Cd2S3", "space_group": "C2/m", "property": "refractive index and optical absorption", "method": {"name": "r²SCAN+rVV10 by independent particles, moved to HSE06's gap, without excitons, local fields, phonons or spin–orbit coupling", "program": "dft", "known_error": "In our tests on 54 crystals with direct gaps over 1.2 eV, it missed the refractive index measured below the gap by 3% on average, while Abbe numbers were about a quarter too high, and absorption near the edge was often only half the measured."}, "notes": ["The onsets share the error of HSE06's gap. In our tests on 150 semiconductors to which it gave 1 to 4 eV, HSE06 missed the measured gap by 0.3 eV on average, and was up to about 1 eV too narrow in ionic ones.", "The remaining notes are on the crystal's structure and ground state.", "The gap in r²SCAN+rVV10 is typically 20 to 30% too narrow, by our tests."], "values": {"refractive_index_at_long_wavelengths": 2.11, "electronic_permittivity": 4.47, "refractive_index_at_589_nm": 2.23, "refractive_index_at_589_nm_by_polarisation": {"at 24° from c": 2.16, "along b": 2.25, "at 10° from a": 2.28}, "birefringence_at_long_wavelengths": 0.085, "birefringence_at_589_nm": 0.119, "abbe_number": null, "onset_of_direct_absorption_at_1_per_μm_eV": 2.64, "onset_above_band_gap_eV": 0.17, "onset_of_direct_absorption_at_10_per_μm_eV": 3.64, "direct_absorption_at_589_nm_per_μm": 0, "efficiency_of_an_ideal_solar_cell_0.5_μm_thick_by_direct_absorption_percent": 9.7}, "structure": {"cell": {"a": 14.136, "b": 4.253, "c": 8.664, "beta": 124.07}, "sites": [["Cs", "4i", 0.4352, 0, 0.6522], ["Cd", "4i", 0.1962, 0, 0.0775], ["S", "2a", 0, 0, 0], ["S", "4i", 0.1857, 0, 0.7599]], "relaxed_in": "r²SCAN+rVV10", "starting_structure": "a calculated one from the Alexandria database"}, "ground_state": {"method": "r²SCAN+rVV10", "program": "dft", "energy_above_hull_meV_per_atom": 29, "magnetic_order": "none"}, "notes_on_the_results": {"notes": ["Every transition is moved up by 0.62 eV, which makes the least direct gap 2.47 eV, as in HSE06. That is also its band gap.", "The transition across r²SCAN+rVV10's least direct gap, at Γ, is allowed: its Kane energy 2|p|²/m is 1.02 eV, as a mean over polarisations.", "Some polarisation reaches 1 per μm at 2.49 eV, and at 2.93 eV all of them do, a spread of 0.45 eV. The first polarisation lies along b and the last at 50° from a, 90° apart.", "Up to 9 eV, the mean ε₂, smoothed by 0.1 eV, has peaks of 5.9 at 6.2 eV and 5.1 at 8.1 eV.", "The mean index rises by 0.1285 from 656 to 486 nm, for an Abbe number of 9.6, which doesn't count, since the crystal absorbs at or near those wavelengths.", "Sunlight (AM1.5G) offers 6.6 mA/cm² above the band gap of 2.47 eV, of which a film 500 nm thick on a mirror, with no reflection at its front, absorbs 4.9. With only the radiative loss of a perfect absorber with that gap, a film's efficiency would be 9.7%."]}, "run_times": {"this_property": ["HSE06 single point with band energies (7 atoms, 54 k-points, bands at 3 k-points): 11 s on 16 vCPUs (AMD EPYC).", "r²SCAN+rVV10 single point with independent-particle optics (7 atoms, 80 k-points, 20-point k-mesh for the optics, 77 bands, k·p interpolation between the k-points): 51 s on 4 vCPUs (Intel Xeon).", "r²SCAN+rVV10 single point with independent-particle optics (7 atoms, 80 k-points, 1 k-point for the optics, 14 empty bands): 30 s on 4 vCPUs (Intel Xeon).", "Together these used 8.3 vCPU-minutes."]}}